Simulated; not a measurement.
{"formula": "CsDyZnSe3", "space_group": "Cmcm", "property": "lattice thermal conductivity", "of": {"temperature_K": 300}, "method": {"name": "the phonons' Boltzmann equation with three-phonon, four-phonon and isotope scattering, and wave-like tunnelling between branches, on forces from r²SCAN+rVV10", "program": "Our DFT code, phono3py 4.13 and FourPhonon 1.3, with our own scripts for the force constants", "known_error": "In our test of r²SCAN near 300 K on 44 crystals that are bonded in three dimensions, it lay typically 13% above single crystals' measured values and 50% above polycrystals', and one in ten was off by a factor of 2."}, "notes": ["The conductivity is a mean over directions, for the perfect lattice as it is at 0 K, whether or not that survives to this temperature.", "The force constants were fitted to the forces in 118 randomly displaced supercells, with Born charges found by perturbation theory in our DFT code with r²SCAN.", "The strongest bonds set the cubic forces' share, which says little of a loosely held atom.", "The carriers' medians are weighted by the heat that each mode carries, and that of the free path needn't be the product of the other two. These medians follow whichever modes still carry the heat, so more scattering can raise them.", "The carriers' speed along a direction is only its part that way, and the figures that name no direction are of the mean.", "Branches are counted from the lowest at each wavevector.", "The phonons' mesh has 750 wavevectors, and a listed mode's share of the heat is that of all its equivalent wavevectors together. The modes nearest Γ also stand for the longer waves that the mesh misses, so their shares, and those of the lowest frequencies, depend on the mesh.", "Tunnelling between branches is in the conductivity, and is left out of the shares of the heat and of the medians.", "The 4f levels of Dy, which scatter phonons and hold heat in a real crystal, are left out.", "An element's sites are numbered in the order in which the structure lists them.", "Wavevectors q are in the reciprocal axes of the conventional cell. After ≡ comes the shortest equivalent one.", "Our tests of these vibrations against measurement had no crystal with a partly filled 4f shell in the core.", "The remaining notes are on the crystal's structure and ground state.", "Dy is calculated as trivalent, with its 4f electrons held in the core, so their moment and levels are left out. Its PAW file is pslibrary's, regenerated with an added f projector that was set by agreement with VASP.", "The gap in r²SCAN+rVV10 is usually too narrow, but the 4f levels that are left out, above all Pr's and Tb's, can really lie inside a wide gap, and make the real one narrower still."], "caution": "Some of these results are doubtful; see the notes after them.", "values": {"conductivity_W_per_m_K": 1.5, "conductivity_by_axis_W_per_m_K": {"a": 2.6, "b": 0.69, "c": 1.4}, "isotopically_pure_conductivity_W_per_m_K": 1.6, "conductivity_in_100_nm_grains_W_per_m_K": 1.2, "conductivity_by_axis_within_one_100_nm_grain_W_per_m_K": {"a": 2.0, "b": 0.51, "c": 1.1}, "frequency_below_which_heat_is_carried_in_100_nm_grains_cm-1": {"50%": 46, "90%": 136}, "percent_of_heat_by_the_lowest_three_branches_in_100_nm_grains": 44, "lattice_thermal_diffusivity_mm2_per_s": 1.1, "isochoric_heat_capacity_MJ_per_m3_K": 1.36, "heat_carriers": {"median_free_path_nm": 15, "median_speed_km_per_s": 1.5, "median_lifetime_ps": 11, "percent_of_heat_capacity_that_carries_half_the_heat": 2.2}, "heat_carriers_along_the_best_direction": {"median_speed_km_per_s": 1.3, "median_lifetime_ps": 10, "percent_of_heat_capacity_that_carries_half_the_heat": 1.8}, "heat_carriers_along_the_worst_direction": {"median_speed_km_per_s": 1.1, "median_lifetime_ps": 16, "percent_of_heat_capacity_that_carries_half_the_heat": 0.34}, "frequency_below_which_heat_is_carried_cm-1": {"50%": 40, "90%": 104}, "percent_of_heat_by_frequency_cm-1": {"0 to 20": 20, "20 to 40": 31, "40 to 60": 23, "60 to 80": 10, "80 to 100": 5, "100 to 120": 2, "120 to 140": 2, "140 to 160": 2, "over 160": 5}, "percent_of_heat_by_branch": {"1": 14, "2": 17, "3": 23, "4": 9, "5": 6, "6": 3, "7 to 36": 29}, "modes_that_carry_the_most_heat": [{"branch": 3, "at": "q = (1/15, 0, 0)", "equivalent_wavevectors": 2, "frequency_cm-1": 19, "speed_km_per_s": 3.5, "lifetime_ps": 74, "percent_of_heat": 3.7}, {"branch": 3, "at": "q = (1/15, 1/5, 0)", "equivalent_wavevectors": 4, "frequency_cm-1": 22, "speed_km_per_s": 3.3, "lifetime_ps": 24, "percent_of_heat": 1.7}, {"branch": 3, "at": "q = (0, 1/5, 0)", "equivalent_wavevectors": 2, "frequency_cm-1": 11, "speed_km_per_s": 2.6, "lifetime_ps": 83, "percent_of_heat": 1.6}, {"branch": 2, "at": "q = (0, 0, 1/5)", "equivalent_wavevectors": 2, "frequency_cm-1": 13, "speed_km_per_s": 2.0, "lifetime_ps": 73, "percent_of_heat": 1.4}, {"branch": 2, "at": "q = (1/15, 0, 1/5)", "equivalent_wavevectors": 4, "frequency_cm-1": 19, "speed_km_per_s": 2.2, "lifetime_ps": 40, "percent_of_heat": 1.4}, {"branch": 2, "at": "q = (1/15, 0, 0)", "equivalent_wavevectors": 2, "frequency_cm-1": 11, "speed_km_per_s": 2.1, "lifetime_ps": 78, "percent_of_heat": 1.4}, {"branch": 2, "at": "q = (1/15, 1/5, 1/5)", "equivalent_wavevectors": 8, "frequency_cm-1": 20, "speed_km_per_s": 2.1, "lifetime_ps": 25, "percent_of_heat": 1.3}, {"branch": 3, "at": "q = (1/15, 1/5, 1/5)", "equivalent_wavevectors": 8, "frequency_cm-1": 29, "speed_km_per_s": 2.6, "lifetime_ps": 15, "percent_of_heat": 1.3}], "heat_capacity_weighted_anharmonic_linewidth_percent_of_frequency": 1.9, "cubic_forces_at_classical_thermal_displacements_percent_of_harmonic": 21, "four_phonon_percent_of_heat_carrying_phonons_scattering": 13, "tunnelling_percent_of_conductivity": 5}, "structure": {"cell": {"a": 4.119, "b": 15.79, "c": 10.877}, "sites": [["Cs", "4c", 0, 0.259, 0.25], ["Dy", "4a", 0, 0, 0], ["Zn", "4c", 0, 0.5407, 0.25], ["Se", "4c", 0, 0.9459, 0.25], ["Se", "8f", 0, 0.3809, 0.5582]], "relaxed_in": "r²SCAN+rVV10", "starting_structure": "a measured one from the Crystallography Open Database"}, "ground_state": {"method": "r²SCAN+rVV10", "program": "our DFT code", "energy_above_hull_meV_per_atom": 0, "magnetic_order_without_4f_moments": "none"}, "notes_on_the_results": {"notes": ["The conductivity would be 17% higher without four-phonon scattering, and 2% lower in the relaxation-time approximation.", "Our own correction for the longest sound waves, which phono3py's mesh samples poorly, gives 9% of the conductivity.", "The grains' walls are taken to scatter every phonon. The conductivity in grains includes 0.08 W/(m K) of tunnelling, which was calculated again with the walls' scattering added to the modes' widths. The values by axis within one grain include tunnelling.", "Tunnelling isn't calculated again for the mean values without four-phonon scattering and with one isotope of each element, but is held at 0.08 W/(m K).", "By the fitted force constants, the lowest optical mode at Γ is 37 cm⁻¹, with 40% of its kinetic energy on Cs, 33% on Dy and 26% on Se (17% on Se2); and the lowest mode of the waves that double the cell, at the zone-boundary point q = (1, 0, 0) ≡ (0, 1, 0), is 20 cm⁻¹, moving the atoms mostly along c, with 45% of its kinetic energy on Se (26% on Se2 and 19% on Se1), 38% on Dy and 13% on Zn. Under 40 cm⁻¹ the fit can be off by tens of cm⁻¹, and can hide a weak instability. A mode can be low because its atoms are heavy, so these shares needn't show which atom is held most loosely.", "A separate calculation of its harmonic spectrum, by frozen waves, found no imaginary mode at its own wavevectors."]}, "run_times": {"this_property": ["Drawing of randomly displaced supercells: 2 s on 4 vCPUs (AMD EPYC).", "Our DFT code, r²SCAN+rVV10 single point, 122 runs: from 9 s (48 atoms, 4 k-points) to 75 s (60 atoms, 18 k-points) on 16 vCPUs (AMD EPYC), summing to 51 min.", "Our DFT code, r²SCAN DFPT permittivity and Born charges with their ground state (12 atoms, 81 k-points, 768-point k-mesh for the field's response in a reduced basis): 10 min on 16 vCPUs (AMD EPYC).", "phono3py and FourPhonon, phonon Boltzmann transport with three-phonon scattering and randomly sampled four-phonon processes, after a fit of force constants to given forces (12 atoms, 750 three-phonon q-points): 4.1 min on 16 vCPUs (AMD EPYC).", "Together these used 17 vCPU-hours."]}}